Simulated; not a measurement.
{"material": "amorphous Al₀.₉B₀.₁O₁.₅ on GaN", "family": "amorphous insulators on GaN and silicon carbide", "design": {"channel": "GaN", "host": "Al", "guest": "B", "share": 0.1, "nitrogen": 0}, "what": "one cell of amorphous Al₀.₉B₀.₁O₁.₅", "formula": "Al45B5O75", "method": "Quenched from the melt with the learned potential PET-MAD, which also gave the vibrations, and relaxed with its cell in r²SCAN (our DFT code). The gap with vibrations is from one snapshot, so its difference from the gap at rest is noisy. A gap is at Γ. It passes over one filled level for every 20 anions, and up to as many empty ones that are spread over fewer than ten atoms. Our DFT code is version 0.2.0, and VASP is version 6.6.1, in our patched build r10. PET-MAD gives forces in two ways, as the gradient of its energy and by a quicker direct prediction, which needn't agree with it. This cell was quenched with the gradient, and the glasses in the method's own check against measurements with the direct forces. The optical permittivity is from r²SCAN in VASP.", "check_against_measurements": {"summary": "Barriers for holes were compared with 18 photoemission values from three groups, mostly of simple oxides on GaN. A change of insulator within one group's values was 0.63 eV off, against 1.03 eV for predicting no change, but among the metal oxides alone it was hardly better than predicting no change. Barriers for electrons failed the same check (1.6 eV off, no better than no change), and oxynitrides, the interface's own dipole and the other properties are unchecked.", "properties": {"barrier for holes": {"bar": "missed, with an error in a change of 0.63 eV, where 0.5 was allowed and predicting no change gives 1.03", "least_change_taken_as_resolved": "0.65 eV"}}, "failed": {"barrier for electrons": "an error in a change of 1.63 eV, against a bar of 0.50 and 1.60 for predicting no change"}}, "known_limit": "Against 12 measured cases on GaN and SiC, ten of this method's conduction edges were within about 0.8 eV, as often high as low. MgO's was about 3 eV too low, and that of an oxide of Al and Ti 1.5 eV too high. So a change in the barrier for electrons between insulators was no better than predicting none.", "caveats": ["By our own rule, a cell is partly crystallised if its cations' strongest Bragg peak is over half a perfect crystal's. Glassy ones have 0.15 to 0.4 of it, and some lie between.", "The hybrid's gaps of these glasses can miss those of real films by about 2 eV either way. Silica's is 9.9 eV against a measured 8.9 (Afanas'ev and Stesmans, 2000), and MgO's barriers on GaN are 2.3 eV for holes and 0.1 for electrons, against a measured 1.2 and 2.8 (Supardan and colleagues, 2019)."], "quench_ps": 13.8, "partly_crystallised": false, "density_g_cm3": 2.965, "optical_permittivity_zz": 2.701, "gap_ev": {"r2scan": 4.48, "hse06": 5.572, "dielectric_dependent_pbe0": 7.537, "dielectric_dependent_pbe0_with_vibrations": 7.232}, "cations": {"Al": {"anions_around": 4.444, "median_bond_angstrom": 1.805}, "B": {"anions_around": 3.2, "median_bond_angstrom": 1.405}}, "largest_force_left_ev_angstrom": 0.033, "structure_from_learned_potential": {"lattice_angstrom": [[11.155, 0.0, 0.0], [0.0, 11.155, 0.0], [0.0, 0.0, 11.155]], "sites_fractional": [["Al", 0.6587, 0.5951, 0.5574], ["O", 0.872, 0.7133, 0.5611], ["O", 0.6837, 0.7217, 0.946], ["O", 0.0898, 0.4105, 0.3721], ["Al", 0.134, 0.565, 0.0473], ["Al", 0.0027, 0.7157, 0.905], ["O", 0.7764, 0.8995, 0.8022], ["Al", 0.9693, 0.6406, 0.6676], ["Al", 0.2313, 0.1253, 0.8114], ["Al", 0.3086, 0.9908, 0.5721], ["Al", 0.4568, 0.8892, 0.1399], ["O", 0.488, 0.4109, 0.3481], ["O", 0.5149, 0.8252, 0.4322], ["O", 0.7008, 0.9408, 0.5803], ["O", 0.2566, 0.285, 0.7806], ["Al", 0.4247, 0.7331, 0.8716], ["Al", 0.6071, 0.6541, 0.0671], ["O", 0.7392, 0.2359, 0.4233], ["Al", 0.2083, 0.0066, 0.3251], ["Al", 0.1627, 0.7752, 0.4574], ["O", 0.5317, 0.8378, 0.8258], ["Al", 0.0721, 0.5446, 0.2913], ["O", 0.3339, 0.0287, 0.4221], ["O", 0.0065, 0.5036, 0.1441], ["O", 0.2049, 0.1677, 0.9805], ["O", 0.7357, 0.4639, 0.5746], ["O", 0.4653, 0.2194, 0.2963], ["B", 0.0224, 0.1552, 0.1922], ["O", 0.6736, 0.5006, 0.8235], ["O", 0.1507, 0.2996, 0.5418], ["B", 0.9587, 0.391, 0.639], ["O", 0.221, 0.8405, 0.3247], ["O", 0.2589, 0.4738, 0.9927], ["Al", 0.8306, 0.9655, 0.2906], ["O", 0.0181, 0.8415, 0.442], ["O", 0.9104, 0.3749, 0.7461], ["O", 0.7349, 0.5724, 0.1293], ["O", 0.0866, 0.717, 0.7401], ["O", 0.2609, 0.1112, 0.6525], ["Al", 0.9863, 0.9838, 0.5067], ["Al", 0.4227, 0.4632, 0.9769], ["O", 0.2826, 0.4571, 0.6089], ["O", 0.3416, 0.0157, 0.1953], ["Al", 0.7238, 0.6471, 0.813], ["Al", 0.9484, 0.423, 0.8955], ["Al", 0.9102, 0.884, 0.0596], ["B", 0.5902, 0.4162, 0.8174], ["Al", 0.0108, 0.1733, 0.932], ["Al", 0.5493, 0.2982, 0.1795], ["Al", 0.2889, 0.718, 0.2373], ["O", 0.5022, 0.5548, 0.563], ["O", 0.6076, 0.0763, 0.841], ["O", 0.1382, 0.1102, 0.2151], ["O", 0.5557, 0.972, 0.239], ["O", 0.3886, 0.6449, 0.3267], ["O", 0.976, 0.8797, 0.9133], ["Al", 0.4003, 0.5283, 0.6772], ["O", 0.9734, 0.1509, 0.0843], ["O", 0.7086, 0.3269, 0.2041], ["Al", 0.2827, 0.2775, 0.6191], ["Al", 0.4652, 0.0615, 0.334], ["O", 0.9503, 0.9283, 0.2035], ["O", 0.3547, 0.6635, 0.7432], ["O", 0.0299, 0.5543, 0.9198], ["O", 0.8784, 0.662, 0.795], ["Al", 0.7705, 0.3191, 0.5514], ["Al", 0.7982, 0.2241, 0.2799], ["O", 0.3997, 0.2755, 0.5002], ["Al", 0.2296, 0.0594, 0.0887], ["Al", 0.6152, 0.7687, 0.3295], ["O", 0.6785, 0.7061, 0.6714], ["O", 0.8547, 0.0337, 0.4335], ["O", 0.7692, 0.8236, 0.3386], ["O", 0.9314, 0.3128, 0.5425], ["Al", 0.153, 0.4666, 0.5151], ["O", 0.1519, 0.7185, 0.9897], ["Al", 0.2305, 0.3233, 0.934], ["O", 0.3952, 0.3032, 0.9751], ["Al", 0.6672, 0.8831, 0.9198], ["Al", 0.7247, 0.1762, 0.798], ["O", 0.334, 0.7898, 0.0977], ["B", 0.4471, 0.3043, 0.3945], ["B", 0.2282, 0.8203, 0.0025], ["O", 0.2932, 0.8287, 0.8749], ["O", 0.7319, 0.1901, 0.6403], ["Al", 0.2319, 0.7674, 0.7345], ["O", 0.752, 0.0859, 0.2249], ["Al", 0.4874, 0.5591, 0.4021], ["Al", 0.7193, 0.4228, 0.0791], ["O", 0.4715, 0.6215, 0.9768], ["Al", 0.7191, 0.0913, 0.5083], ["O", 0.9329, 0.6335, 0.3077], ["Al", 0.894, 0.7461, 0.407], ["O", 0.5716, 0.1755, 0.0722], ["O", 0.6109, 0.295, 0.8397], ["O", 0.0759, 0.077, 0.8186], ["O", 0.1781, 0.9277, 0.0339], ["Al", 0.0503, 0.2567, 0.4304], ["O", 0.4457, 0.9578, 0.6443], ["O", 0.561, 0.7533, 0.1793], ["Al", 0.7905, 0.8373, 0.657], ["O", 0.8254, 0.3855, 0.9799], ["O", 0.3842, 0.0845, 0.8624], ["O", 0.6383, 0.6246, 0.3985], ["O", 0.9348, 0.942, 0.6495], ["Al", 0.5537, 0.9283, 0.5341], ["O", 0.8642, 0.1301, 0.8588], ["O", 0.5532, 0.4304, 0.0782], ["O", 0.2314, 0.8467, 0.589], ["Al", 0.4839, 0.9841, 0.7959], ["O", 0.7604, 0.9423, 0.0415], ["O", 0.0972, 0.0769, 0.4412], ["Al", 0.4983, 0.1898, 0.9257], ["O", 0.9169, 0.7248, 0.0545], ["O", 0.0211, 0.4974, 0.6133], ["O", 0.0644, 0.3218, 0.9247], ["O", 0.9629, 0.2159, 0.2885], ["Al", 0.8888, 0.6098, 0.1529], ["O", 0.4687, 0.4519, 0.8044], ["Al", 0.6447, 0.034, 0.114], ["Al", 0.9317, 0.9861, 0.8038], ["O", 0.541, 0.9424, 0.0184], ["O", 0.1855, 0.6089, 0.1991], ["O", 0.1432, 0.6199, 0.4496], ["O", 0.5695, 0.0672, 0.4568]]}, "structure_after_r2scan": {"lattice_angstrom": [[11.183, 0.106, 0.031], [0.106, 11.175, -0.099], [0.031, -0.099, 11.064]], "sites_fractional": [["Al", 0.6576, 0.5934, 0.554], ["O", 0.8741, 0.7169, 0.5608], ["O", 0.6838, 0.7174, 0.9454], ["O", 0.0911, 0.4099, 0.3683], ["Al", 0.134, 0.5686, 0.0458], ["Al", 0.0036, 0.7156, 0.9027], ["O", 0.7764, 0.8979, 0.8048], ["Al", 0.9708, 0.6414, 0.6645], ["Al", 0.231, 0.1273, 0.8136], ["Al", 0.308, 0.9888, 0.5742], ["Al", 0.4568, 0.8893, 0.1394], ["O", 0.491, 0.4062, 0.3419], ["O", 0.5164, 0.8243, 0.4323], ["O", 0.7001, 0.9415, 0.5824], ["O", 0.2559, 0.2865, 0.7823], ["Al", 0.4257, 0.733, 0.8692], ["Al", 0.6064, 0.6499, 0.065], ["O", 0.7341, 0.2357, 0.4263], ["Al", 0.2079, 0.0058, 0.3256], ["Al", 0.1614, 0.7748, 0.4573], ["O", 0.5327, 0.8358, 0.8259], ["Al", 0.0726, 0.5442, 0.2898], ["O", 0.3324, 0.028, 0.4242], ["O", 0.009, 0.504, 0.1405], ["O", 0.2095, 0.1712, 0.9846], ["O", 0.7384, 0.4645, 0.5728], ["O", 0.4639, 0.2159, 0.2979], ["B", 0.021, 0.1545, 0.1937], ["O", 0.6729, 0.4995, 0.8203], ["O", 0.1539, 0.2996, 0.5379], ["B", 0.96, 0.3919, 0.6372], ["O", 0.2217, 0.8396, 0.326], ["O", 0.2594, 0.4764, 0.9931], ["Al", 0.8278, 0.9652, 0.2907], ["O", 0.0173, 0.8423, 0.4407], ["O", 0.9141, 0.3769, 0.7459], ["O", 0.7359, 0.5723, 0.1299], ["O", 0.0872, 0.7166, 0.7386], ["O", 0.2596, 0.1122, 0.6531], ["Al", 0.9847, 0.9856, 0.5072], ["Al", 0.4225, 0.4647, 0.9766], ["O", 0.2807, 0.4578, 0.6097], ["O", 0.3406, 0.0141, 0.1969], ["Al", 0.725, 0.6436, 0.8093], ["Al", 0.9509, 0.4253, 0.8964], ["Al", 0.9098, 0.8828, 0.0605], ["B", 0.5907, 0.4155, 0.816], ["Al", 0.0069, 0.1764, 0.9331], ["Al", 0.5478, 0.3041, 0.1854], ["Al", 0.2892, 0.7176, 0.2343], ["O", 0.5022, 0.5519, 0.5576], ["O", 0.6056, 0.0782, 0.8401], ["O", 0.1371, 0.1105, 0.2171], ["O", 0.5553, 0.9715, 0.2398], ["O", 0.3901, 0.6403, 0.319], ["O", 0.9765, 0.8794, 0.9138], ["Al", 0.4008, 0.5265, 0.6735], ["O", 0.9727, 0.1503, 0.085], ["O", 0.7087, 0.3276, 0.2055], ["Al", 0.2824, 0.278, 0.6205], ["Al", 0.4634, 0.0605, 0.3368], ["O", 0.9501, 0.9292, 0.2046], ["O", 0.3563, 0.664, 0.7395], ["O", 0.033, 0.5551, 0.9167], ["O", 0.8791, 0.6611, 0.7933], ["Al", 0.7718, 0.3181, 0.5546], ["Al", 0.7956, 0.2236, 0.2825], ["O", 0.4038, 0.2797, 0.5035], ["Al", 0.2307, 0.0608, 0.0891], ["Al", 0.6168, 0.7671, 0.3274], ["O", 0.6791, 0.7045, 0.6687], ["O", 0.8519, 0.0332, 0.4351], ["O", 0.7688, 0.8233, 0.3374], ["O", 0.9326, 0.3112, 0.541], ["Al", 0.1542, 0.4656, 0.5124], ["O", 0.1522, 0.7206, 0.9882], ["Al", 0.231, 0.3251, 0.9377], ["O", 0.3962, 0.3066, 0.9765], ["Al", 0.6678, 0.8779, 0.9221], ["Al", 0.7229, 0.1753, 0.801], ["O", 0.3347, 0.7902, 0.0961], ["B", 0.4486, 0.3022, 0.3951], ["B", 0.228, 0.8218, 0.0014], ["O", 0.2929, 0.8291, 0.8739], ["O", 0.7335, 0.1911, 0.6433], ["Al", 0.2316, 0.7668, 0.7338], ["O", 0.7492, 0.0863, 0.2269], ["Al", 0.4896, 0.5572, 0.3958], ["Al", 0.7201, 0.422, 0.0812], ["O", 0.4716, 0.6212, 0.9735], ["Al", 0.716, 0.0916, 0.5109], ["O", 0.9322, 0.6323, 0.3073], ["Al", 0.8948, 0.748, 0.4062], ["O", 0.5708, 0.1781, 0.0753], ["O", 0.6121, 0.296, 0.8435], ["O", 0.0767, 0.0776, 0.8223], ["O", 0.1779, 0.93, 0.0343], ["Al", 0.0512, 0.2563, 0.4291], ["O", 0.4446, 0.9562, 0.6465], ["O", 0.5609, 0.7535, 0.1772], ["Al", 0.7902, 0.8373, 0.6576], ["O", 0.8272, 0.3876, 0.9793], ["O", 0.384, 0.086, 0.8639], ["O", 0.6384, 0.622, 0.394], ["O", 0.9341, 0.9446, 0.6504], ["Al", 0.5542, 0.9276, 0.5358], ["O", 0.8625, 0.1303, 0.8612], ["O", 0.5542, 0.4344, 0.0793], ["O", 0.2304, 0.8468, 0.5896], ["Al", 0.4848, 0.9828, 0.7992], ["O", 0.7585, 0.9394, 0.0445], ["O", 0.0949, 0.0763, 0.4419], ["Al", 0.4979, 0.1902, 0.9284], ["O", 0.917, 0.724, 0.054], ["O", 0.0207, 0.497, 0.6097], ["O", 0.0644, 0.3219, 0.9284], ["O", 0.9596, 0.2155, 0.291], ["Al", 0.889, 0.6093, 0.1511], ["O", 0.4695, 0.4503, 0.8002], ["Al", 0.6419, 0.0352, 0.1158], ["Al", 0.9317, 0.986, 0.806], ["O", 0.5402, 0.9442, 0.0176], ["O", 0.1831, 0.6125, 0.1986], ["O", 0.143, 0.6197, 0.4497], ["O", 0.5671, 0.0666, 0.4605]]}, "run_times": ["r²SCAN and HSE06 on the channel's crystal in our DFT code (4 atoms): 11 s on 16 vCPUs (Intel Xeon).", "melt and quench of the insulator on the channel with PET-MAD, 10 runs (307 atoms): 722 to 2,619 s each on 16 vCPUs (AMD EPYC, Intel Xeon).", "r²SCAN relaxation of the stack in our DFT code, 10 runs (397 atoms): 293 to 1,126 s each on 16 vCPUs (AMD EPYC, Intel Xeon).", "melt, quench and vibrations of the glass with PET-MAD, on its energy's gradient, 6 runs (125 atoms): 2,302 to 2,763 s each on 4 vCPUs (Intel Xeon).", "r²SCAN relaxation of the glass in our DFT code, 6 runs (125 atoms): 139 to 656 s each on 16 vCPUs (AMD EPYC).", "levels of the glass in our DFT code, once with HSE06 and twice with dielectric-dependent PBE0, 6 runs (125 atoms): 129 to 188 s each on 16 vCPUs (AMD EPYC)."]}